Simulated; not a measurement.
{"formula": "Mn3TiSe6", "space_group": "R3", "property": "Bader charges", "method": {"name": "r²SCAN, with Bader's analysis of the density", "program": "our DFT code", "known_error": "In our tests on over 100 crystals, our DFT code's and VASP's mean charges of an element differed by 0.01 e in the median, and by about 0.3 e at most, in perchlorates, where our DFT code's match a calculation with all the electrons."}, "notes": ["A Bader charge is not an oxidation state: in a salt it's usually smaller, and in an alloy it also counts how the atoms share the space.", "Our own script averages the atoms' charges, and gives any maximum of the density on a bond between two like atoms of a non-metal or metalloid to those atoms.", "Electrons between the atoms, as in an electride, count as an atom's unless the density has a maximum there.", "The remaining notes are on the crystal's structure and ground state.", "Without a U, r²SCAN can turn an insulating sulfide or selenide with moments into a metal, as r²SCAN did GaV₄S₈ in our tests, though most such metals had no gap in HSE06 either.", "r²SCAN can give a metal moments that are too large, or that the real one lacks, and can choose the wrong order."], "caution": "The crystal's structure or ground state is in some doubt; see the notes after the results.", "structure": {"cell": {"a": 6.489, "c": 17.571}, "sites": [["Mn", "3a", 0, 0, 0], ["Mn", "3a", 0, 0, 0.1875], ["Mn", "3a", 0, 0, 0.4962], ["Ti", "3a", 0, 0, 0.6834], ["Se", "9b", 0.0078, 0.6913, 0.5917], ["Se", "9b", 0.0199, 0.3466, 0.7574]], "relaxed_in": "r²SCAN", "starting_structure": "a calculated one from the Alexandria database"}, "values": {"mean_charges_e": {"Mn": 1.2, "Ti": 1.71, "Se": -0.88}, "mean_basin_volumes_Å3": {"Mn": 11.6, "Ti": 10.0, "Se": 28.2}}, "ground_state": {"method": "r²SCAN", "program": "our DFT code", "energy_above_hull_meV_per_atom": 64, "magnetic_order": "ferromagnetic"}, "notes_on_the_results": {"notes": ["The remaining notes are on the crystal's structure and ground state.", "The Mn and Ti ions lie on a symmetry axis and, by a rough count from the net moment, may have their d level partly filled, and no run started from a Jahn–Teller distortion that alternates from ion to ion. So r²SCAN could have missed a gap that needs such a distortion, or an order of the orbitals or charges."]}, "run_times": {"this_property": ["Our DFT code, r²SCAN single point with Bader charges (10 atoms, 432 k-points, spin-polarised): 55 s on 16 vCPUs (AMD EPYC)."]}}